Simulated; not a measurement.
{"formula": "Tl3BS3", "space_group": "P2_1/m", "property": "band gap", "method": {"name": "HSE06, without phonons or spin–orbit coupling, but for the values that name the coupling", "program": "dft", "known_error": "In our tests on 150 semiconductors to which it gave 1 to 4 eV, HSE06 missed the measured gap by 0.3 eV on average, and was up to about 1 eV too narrow in ionic ones."}, "notes": ["HSE06's band edges were sought on its k-mesh, at points where the ground state's bands lie at or near their edges, and where its own levels pointed to a narrower gap. So a place that symmetry doesn't fix is usually taken from those bands, and is only rough.", "The change that spin–orbit coupling makes to the gap is from HSE06 made self-consistent with it.", "In our tests on 16 gaps under 4 eV, HSE06 with the coupling was 0.2 eV narrower than measured on average, and it can be 1 eV narrower in an ionic crystal.", "Coordinates of k are in the reciprocal axes of the conventional cell."], "values": {"band_gap_eV": 1.76, "gap_type": "indirect", "valence_top_at": "near k = (0.15, 0, −0.43)", "conduction_bottom_at": "near k = (0.44, 0, 0.32)", "least_direct_gap_eV": 2.02, "least_direct_gap_at": "near k = (0.37, 0, −0.5)", "band_gap_with_spin_orbit_eV": 1.64, "least_direct_gap_with_spin_orbit_eV": 1.87}, "structure": {"cell": {"a": 5.581, "b": 9.807, "c": 6.716, "beta": 97.71}, "sites": [["Tl", "2e", 0.1675, 0.25, 0.0168], ["Tl", "4f", 0.2772, 0.5517, 0.6728], ["B", "2e", 0.6102, 0.25, 0.7393], ["S", "2e", 0.3252, 0.25, 0.5713], ["S", "4f", 0.2497, 0.5881, 0.178]], "relaxed_in": "r²SCAN", "starting_structure": "a measured one from the Crystallography Open Database"}, "ground_state": {"method": "r²SCAN", "program": "dft", "energy_above_hull_meV_per_atom": 0, "band_gap_eV": 1.51, "band_gap_with_spin_orbit_eV": 1.38, "magnetic_order": "none"}, "run_times": {"this_property": ["HSE06 single point with band energies, 2 runs (14 atoms): 14 s (12 k-points, bands at 4 k-points) and 32 s (32 k-points, bands at 6 k-points) on 16 vCPUs (AMD EPYC).", "HSE06+SOC single point with band energies (14 atoms, 12 k-points, bands at 4 k-points): 1.9 min on 16 vCPUs (AMD EPYC).", "Together these used 43 vCPU-minutes."]}}